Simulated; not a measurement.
{"material": "amorphous Ga₀.₇Mg₀.₃O₁.₁₆N₀.₁₃ on Si", "family": "amorphous insulators on silicon, germanium and other cubic channels", "design": {"channel": "Si", "host": "Ga", "guest": "Mg", "share": 0.3, "nitrogen": 0.1}, "what": "one periodic stack of amorphous Ga₀.₇Mg₀.₃O₁.₁₆N₀.₁₃ and Si(001), with two interfaces", "formula": "Ga44Mg19N10O86Si88", "method": "A stack is periodic, with two abrupt interfaces on Si(001), and has no native oxide, interlayer, hydrogen or fixed charge. The insulator has just enough extra anions to take the electrons of the faces' cut bonds. The insulator was melted and quenched between the faces by the learned potential PET-MAD, with every mass set to 25 u, under restraints that keep the channel whole, its back bonds free of anions, the anions apart and the film unpolarised. Then r²SCAN relaxed it for up to about eight steps at one k-point, with the channel's inner planes held, and lined up the two sides by the potentials at their atoms. The insulator's edges are medians over 6 cells of the glass alone, which PET-MAD quenched and r²SCAN relaxed. They are from PBE0 with 1/ε∞ of exact exchange, in one snapshot of PET-MAD's zero-point and 300 K vibrations. The channel's edges are HSE06's at r²SCAN's lattice, with the valence edge raised as spin–orbit coupling raises r²SCAN's. The code is our DFT code, but for the channel's lattice and spin–orbit shift and the glass's ε∞, which are VASP's.", "check_against_measurements": {"summary": "This method failed its check, against internal photoemission from one group on 12 channels and photoemission from seven groups on silicon. Between channels, a change in the insulator's conduction edge over the channel's valence edge was 0.68 eV off (root mean square), where 0.5 was allowed and predicting no change gives 0.70. A change of insulator was 0.69 eV off for electrons, against 0.64, and 0.87 for holes, against 0.92. Without silica, both were about twice as far off as predicting no change. Against internal photoemission, the conduction edges of insulators other than silica lay 0.5 eV too low on silicon, on average, and 0.5 eV too high on germanium. Barriers for holes were 0.7 eV too high on average, and Al₂O₃'s and HfO₂'s on silicon 0.9 to 2.3 eV too high. Nine of the alloy channels weren't compared, SiGe among them. The channel's gap, which the barrier for electrons subtracts, is unchecked, as are the density, the permittivity and the bonds.", "properties": {}}, "caveats": ["The potential feels no long-range field, and it sets where the ions near the interface end up, and so the interface's dipole. Melting eight pairs again in r²SCAN moved their mean barriers by up to 0.7 eV, and the standard errors leave that out.", "A stack has a gap if r²SCAN gives it over 0.3 eV at its one k-point. The others are averaged in, and the mean is unsound if they are the majority.", "By our own rule, a cell is partly crystallised if its cations' strongest Bragg peak is over half a perfect crystal's. Glassy ones have 0.15 to 0.4 of it, and some lie between.", "The hybrid's gaps of these glasses can miss those of real films by about 2 eV either way. Silica's is 9.9 eV against a measured 8.9 (Afanas'ev and Stesmans, 2000)."], "this_stack": {"electron_barrier_ev": -0.159, "hole_barrier_ev": 3.615, "r2scan_gap_at_one_k_point_ev": 0.494}, "mean_of_all_stacks": {"electron_barrier_ev": -0.106, "hole_barrier_ev": 3.561, "percent_with_a_gap": 50.0}, "partly_crystallised": false, "strongest_bragg_peak_of_the_cations": 0.196, "mean_atom_of_the_channel_faces": {"bonds_to_insulator_anions": 2.0, "bonds_to_insulator_cations": 0.062, "bonds_along_the_face": 0.0, "share_with_under_four_bonds": 0.0}, "largest_force_left_ev_angstrom": 0.102, "quench_ps": 14.4, "structure_from_learned_potential": {"lattice_angstrom": [[10.88, 0.0, 0.0], [0.0, 10.88, 0.0], [0.0, 0.0, 32.347]], "sites_fractional": [["Si", 0.0321, 0.0301, 0.4177], ["Si", 0.2363, 0.2429, 0.4272], ["Si", 0.9785, 0.4823, 0.4154], ["Si", 0.2786, 0.77, 0.4196], ["Si", 0.4678, 0.997, 0.4261], ["Si", 0.7742, 0.2746, 0.4187], ["Si", 0.5411, 0.519, 0.419], ["Si", 0.7329, 0.743, 0.4232], ["Si", 0.1315, 0.3771, 0.3791], ["Si", 0.3733, 0.1355, 0.3804], ["Si", 0.1321, 0.8766, 0.3789], ["Si", 0.388, 0.6271, 0.3794], ["Si", 0.633, 0.3758, 0.3755], ["Si", 0.8809, 0.1292, 0.3781], ["Si", 0.6202, 0.8866, 0.3835], ["Si", 0.8751, 0.6369, 0.379], ["Si", 0.0048, 0.2539, 0.336], ["Si", 0.2539, 0.0047, 0.3368], ["Si", 0.0044, 0.7541, 0.3368], ["Si", 0.2557, 0.5042, 0.3377], ["Si", 0.5011, 0.2512, 0.3366], ["Si", 0.7499, 0.0018, 0.3385], ["Si", 0.5061, 0.7569, 0.3372], ["Si", 0.7554, 0.5069, 0.3355], ["Si", 0.125, 0.125, 0.2943], ["Si", 0.375, 0.375, 0.2943], ["Si", 0.125, 0.625, 0.2943], ["Si", 0.375, 0.875, 0.2943], ["Si", 0.625, 0.125, 0.2943], ["Si", 0.875, 0.375, 0.2943], ["Si", 0.625, 0.625, 0.2943], ["Si", 0.875, 0.875, 0.2943], ["Si", 0.0, 0.0, 0.2523], ["Si", 0.25, 0.25, 0.2523], ["Si", 0.0, 0.5, 0.2523], ["Si", 0.25, 0.75, 0.2523], ["Si", 0.5, 0.0, 0.2523], ["Si", 0.75, 0.25, 0.2523], ["Si", 0.5, 0.5, 0.2523], ["Si", 0.75, 0.75, 0.2523], ["Si", 0.125, 0.375, 0.2102], ["Si", 0.375, 0.125, 0.2102], ["Si", 0.125, 0.875, 0.2102], ["Si", 0.375, 0.625, 0.2102], ["Si", 0.625, 0.375, 0.2102], ["Si", 0.875, 0.125, 0.2102], ["Si", 0.625, 0.875, 0.2102], ["Si", 0.875, 0.625, 0.2102], ["Si", 0.0, 0.25, 0.1682], ["Si", 0.25, 0.0, 0.1682], ["Si", 0.0, 0.75, 0.1682], ["Si", 0.25, 0.5, 0.1682], ["Si", 0.5, 0.25, 0.1682], ["Si", 0.75, 0.0, 0.1682], ["Si", 0.5, 0.75, 0.1682], ["Si", 0.75, 0.5, 0.1682], ["Si", 0.125, 0.125, 0.1261], ["Si", 0.375, 0.375, 0.1261], ["Si", 0.125, 0.625, 0.1261], ["Si", 0.375, 0.875, 0.1261], ["Si", 0.625, 0.125, 0.1261], ["Si", 0.875, 0.375, 0.1261], ["Si", 0.625, 0.625, 0.1261], ["Si", 0.875, 0.875, 0.1261], ["Si", 0.9997, 0.9976, 0.0827], ["Si", 0.2521, 0.2481, 0.0818], ["Si", 0.0035, 0.4951, 0.0829], ["Si", 0.2566, 0.7439, 0.0861], ["Si", 0.4996, 0.9983, 0.0823], ["Si", 0.7536, 0.2447, 0.0818], ["Si", 0.5067, 0.4942, 0.0817], ["Si", 0.7529, 0.7438, 0.0815], ["Si", 0.1261, 0.3687, 0.0384], ["Si", 0.3769, 0.1253, 0.0378], ["Si", 0.1313, 0.8656, 0.0456], ["Si", 0.3734, 0.617, 0.0419], ["Si", 0.6363, 0.3727, 0.0374], ["Si", 0.8718, 0.1117, 0.0369], ["Si", 0.6176, 0.8617, 0.0398], ["Si", 0.8771, 0.6122, 0.039], ["Si", 0.9779, 0.2624, 0.997], ["Si", 0.2637, 0.9725, 0.0009], ["Si", 0.0322, 0.7199, 0.0034], ["Si", 0.2395, 0.5126, 0.9969], ["Si", 0.5322, 0.2256, 0.9959], ["Si", 0.7183, 0.9973, 0.9949], ["Si", 0.4665, 0.758, 0.9966], ["Si", 0.7798, 0.472, 0.9893], ["Ga", 0.0455, 0.6739, 0.7859], ["O", 0.5069, 0.2763, 0.9483], ["O", 0.833, 0.0513, 0.8281], ["O", 0.8876, 0.7664, 0.806], ["Ga", 0.0922, 0.6414, 0.6448], ["O", 0.7531, 0.999, 0.5161], ["O", 0.4938, 0.0718, 0.4692], ["O", 0.4988, 0.7555, 0.622], ["Ga", 0.8127, 0.0771, 0.671], ["Mg", 0.4606, 0.0659, 0.5329], ["O", 0.7148, 0.822, 0.878], ["O", 0.119, 0.615, 0.8333], ["O", 0.2446, 0.6974, 0.4625], ["O", 0.1369, 0.5121, 0.6845], ["O", 0.1058, 0.3052, 0.7341], ["Ga", 0.1728, 0.9217, 0.6628], ["Ga", 0.6576, 0.83, 0.6978], ["Ga", 0.6234, 0.249, 0.9038], ["Ga", 0.3208, 0.1423, 0.6234], ["Ga", 0.9579, 0.1252, 0.574], ["O", 0.2742, 0.0441, 0.5266], ["Ga", 0.3526, 0.7433, 0.5059], ["Ga", 0.3521, 0.6862, 0.9066], ["O", 0.2538, 0.9777, 0.7101], ["O", 0.9354, 0.942, 0.8958], ["Mg", 0.7962, 0.4919, 0.8966], ["Ga", 0.2399, 0.21, 0.5245], ["N", 0.8781, 0.36, 0.9713], ["Ga", 0.7368, 0.1684, 0.5139], ["O", 0.9019, 0.6537, 0.8926], ["O", 0.6259, 0.0728, 0.8845], ["Ga", 0.8924, 0.9074, 0.4983], ["O", 0.5782, 0.2206, 0.5327], ["O", 0.8774, 0.1722, 0.6259], ["Mg", 0.2226, 0.4884, 0.4832], ["Mg", 0.8001, 0.4838, 0.7883], ["Ga", 0.2082, 0.621, 0.5651], ["O", 0.524, 0.3861, 0.6275], ["Mg", 0.5679, 0.8544, 0.9135], ["Ga", 0.5086, 0.5628, 0.5112], ["O", 0.3717, 0.2284, 0.5722], ["O", 0.453, 0.1222, 0.6624], ["O", 0.6648, 0.6652, 0.6787], ["Ga", 0.9867, 0.3797, 0.5526], ["Mg", 0.2798, 0.2839, 0.7136], ["Ga", 0.7799, 0.9872, 0.8816], ["O", 0.4179, 0.8266, 0.8786], ["O", 0.9377, 0.6809, 0.674], ["O", 0.6855, 0.2144, 0.6849], ["N", 0.2844, 0.2976, 0.475], ["N", 0.754, 0.7508, 0.5726], ["O", 0.7266, 0.542, 0.9492], ["Mg", 0.1036, 0.8794, 0.9227], ["O", 0.3896, 0.0827, 0.8378], ["O", 0.0935, 0.2345, 0.5528], ["Ga", 0.7865, 0.2208, 0.8285], ["Ga", 0.5151, 0.54, 0.7452], ["Ga", 0.8755, 0.3451, 0.6387], ["N", 0.262, 0.9763, 0.6142], ["O", 0.6649, 0.4242, 0.7508], ["O", 0.9895, 0.7965, 0.9633], ["Mg", 0.2718, 0.518, 0.8113], ["O", 0.3194, 0.4861, 0.9554], ["Ga", 0.3884, 0.3912, 0.9126], ["O", 0.5963, 0.4833, 0.5526], ["Ga", 0.5316, 0.277, 0.6715], ["O", 0.9482, 0.5513, 0.7618], ["O", 0.3806, 0.1644, 0.7517], ["O", 0.379, 0.5479, 0.8745], ["Ga", 0.3859, 0.8528, 0.594], ["O", 0.0649, 0.8132, 0.7492], ["N", 0.2659, 0.7895, 0.5541], ["O", 0.4182, 0.6036, 0.7014], ["O", 0.1294, 0.613, 0.9872], ["N", 0.8724, 0.414, 0.6928], ["Ga", 0.554, 0.073, 0.8296], ["O", 0.8682, 0.2957, 0.7828], ["Mg", 0.8488, 0.7977, 0.9289], ["Ga", 0.8056, 0.5708, 0.6734], ["O", 0.0371, 0.2006, 0.8741], ["Ga", 0.2555, 0.631, 0.7099], ["O", 0.8638, 0.5015, 0.5342], ["O", 0.0316, 0.4391, 0.8928], ["O", 0.1341, 0.1336, 0.4309], ["O", 0.726, 0.9215, 0.9505], ["O", 0.6495, 0.6182, 0.4288], ["N", 0.5181, 0.7271, 0.4988], ["O", 0.2635, 0.282, 0.9028], ["Ga", 0.7454, 0.5685, 0.5713], ["Mg", 0.5127, 0.303, 0.7688], ["O", 0.6281, 0.114, 0.9833], ["O", 0.8783, 0.1454, 0.7202], ["O", 0.0373, 0.2014, 0.9547], ["N", 0.9952, 0.9618, 0.5591], ["Mg", 0.0224, 0.0358, 0.8472], ["O", 0.7016, 0.2329, 0.461], ["Mg", 0.6511, 0.8374, 0.5171], ["Ga", 0.3177, 0.9312, 0.8499], ["Ga", 0.5202, 0.3337, 0.5738], ["O", 0.321, 0.8758, 0.7916], ["Mg", 0.173, 0.3994, 0.6337], ["O", 0.627, 0.2073, 0.805], ["O", 0.3677, 0.8855, 0.4346], ["O", 0.5227, 0.3582, 0.8769], ["Ga", 0.1732, 0.9429, 0.5595], ["O", 0.205, 0.6072, 0.7616], ["O", 0.3377, 0.5561, 0.5253], ["Mg", 0.5355, 0.5058, 0.8425], ["O", 0.8772, 0.3793, 0.431], ["O", 0.4451, 0.4638, 0.7911], ["Ga", 0.4133, 0.0416, 0.7127], ["O", 0.1977, 0.7513, 0.672], ["O", 0.0086, 0.3957, 0.6089], ["O", 0.709, 0.9355, 0.6519], ["O", 0.7745, 0.4892, 0.6213], ["N", 0.1064, 0.0749, 0.7884], ["Ga", 0.0685, 0.6091, 0.8871], ["O", 0.1757, 0.9769, 0.8745], ["O", 0.7729, 0.7998, 0.4677], ["O", 0.2365, 0.5558, 0.6152], ["O", 0.602, 0.9334, 0.8014], ["O", 0.2401, 0.2529, 0.6548], ["O", 0.0444, 0.5354, 0.4574], ["Ga", 0.4862, 0.8336, 0.7754], ["Mg", 0.7839, 0.9102, 0.7879], ["Ga", 0.9369, 0.2873, 0.9156], ["O", 0.1981, 0.001, 0.9575], ["O", 0.9777, 0.9844, 0.4603], ["O", 0.7966, 0.8711, 0.7278], ["O", 0.4522, 0.3605, 0.7123], ["O", 0.1045, 0.5075, 0.5328], ["Ga", 0.6412, 0.8451, 0.6059], ["O", 0.4863, 0.7181, 0.9473], ["Ga", 0.0082, 0.1832, 0.7578], ["O", 0.5094, 0.4516, 0.4638], ["Ga", 0.9766, 0.5982, 0.5057], ["Ga", 0.9278, 0.7992, 0.5743], ["O", 0.1844, 0.7147, 0.9101], ["O", 0.3744, 0.8754, 0.9891], ["O", 0.5633, 0.6871, 0.7705], ["Ga", 0.0233, 0.4501, 0.7236], ["O", 0.5294, 0.9331, 0.5685], ["O", 0.0042, 0.9433, 0.6698], ["Mg", 0.2693, 0.1757, 0.8032], ["Mg", 0.5089, 0.2646, 0.4724], ["Ga", 0.143, 0.3337, 0.866], ["O", 0.5125, 0.9018, 0.7201], ["O", 0.7236, 0.5506, 0.8408], ["Mg", 0.1719, 0.1333, 0.9186], ["Ga", 0.1781, 0.9399, 0.7618], ["N", 0.7853, 0.2925, 0.8838], ["O", 0.2191, 0.3449, 0.8171], ["Mg", 0.5064, 0.5902, 0.6494], ["O", 0.8638, 0.2394, 0.5431], ["Ga", 0.7772, 0.2998, 0.7266], ["Ga", 0.8011, 0.7036, 0.8482], ["O", 0.0445, 0.6919, 0.5933], ["O", 0.9678, 0.7596, 0.5165], ["Ga", 0.9492, 0.8255, 0.7064]]}, "structure_after_r2scan": {"lattice_angstrom": [[10.88, 0.0, 0.0], [0.0, 10.88, 0.0], [0.0, 0.0, 32.347]], "sites_fractional": [["Si", 0.0291, 0.034, 0.4197], ["Si", 0.2281, 0.2496, 0.4233], ["Si", 0.9695, 0.4862, 0.4164], ["Si", 0.273, 0.7734, 0.4209], ["Si", 0.4594, 0.0003, 0.4283], ["Si", 0.7704, 0.2779, 0.4187], ["Si", 0.5322, 0.5204, 0.4204], ["Si", 0.7212, 0.7419, 0.4214], ["Si", 0.1215, 0.3828, 0.3783], ["Si", 0.3684, 0.1361, 0.3807], ["Si", 0.1266, 0.8789, 0.3804], ["Si", 0.3815, 0.6293, 0.3807], ["Si", 0.6267, 0.3775, 0.3766], ["Si", 0.8773, 0.1299, 0.3794], ["Si", 0.6116, 0.8896, 0.3841], ["Si", 0.8683, 0.6383, 0.3789], ["Si", 0.0012, 0.252, 0.3359], ["Si", 0.2512, 0.0027, 0.337], ["Si", 0.0024, 0.7536, 0.3371], ["Si", 0.2535, 0.5045, 0.3375], ["Si", 0.4995, 0.2497, 0.3367], ["Si", 0.7479, 0.0008, 0.3389], ["Si", 0.5032, 0.7556, 0.3374], ["Si", 0.7522, 0.5053, 0.3356], ["Si", 0.125, 0.125, 0.2943], ["Si", 0.375, 0.375, 0.2943], ["Si", 0.125, 0.625, 0.2943], ["Si", 0.375, 0.875, 0.2943], ["Si", 0.625, 0.125, 0.2943], ["Si", 0.875, 0.375, 0.2943], ["Si", 0.625, 0.625, 0.2943], ["Si", 0.875, 0.875, 0.2943], ["Si", 0.0, 0.0, 0.2523], ["Si", 0.25, 0.25, 0.2523], ["Si", 0.0, 0.5, 0.2523], ["Si", 0.25, 0.75, 0.2523], ["Si", 0.5, 0.0, 0.2523], ["Si", 0.75, 0.25, 0.2523], ["Si", 0.5, 0.5, 0.2523], ["Si", 0.75, 0.75, 0.2523], ["Si", 0.125, 0.375, 0.2102], ["Si", 0.375, 0.125, 0.2102], ["Si", 0.125, 0.875, 0.2102], ["Si", 0.375, 0.625, 0.2102], ["Si", 0.625, 0.375, 0.2102], ["Si", 0.875, 0.125, 0.2102], ["Si", 0.625, 0.875, 0.2102], ["Si", 0.875, 0.625, 0.2102], ["Si", 0.0, 0.25, 0.1682], ["Si", 0.25, 0.0, 0.1682], ["Si", 0.0, 0.75, 0.1682], ["Si", 0.25, 0.5, 0.1682], ["Si", 0.5, 0.25, 0.1682], ["Si", 0.75, 0.0, 0.1682], ["Si", 0.5, 0.75, 0.1682], ["Si", 0.75, 0.5, 0.1682], ["Si", 0.125, 0.125, 0.1261], ["Si", 0.375, 0.375, 0.1261], ["Si", 0.125, 0.625, 0.1261], ["Si", 0.375, 0.875, 0.1261], ["Si", 0.625, 0.125, 0.1261], ["Si", 0.875, 0.375, 0.1261], ["Si", 0.625, 0.625, 0.1261], ["Si", 0.875, 0.875, 0.1261], ["Si", 0.9991, 0.9982, 0.0836], ["Si", 0.2511, 0.2491, 0.0827], ["Si", 0.0029, 0.4959, 0.0833], ["Si", 0.2556, 0.7453, 0.0866], ["Si", 0.4988, 0.9985, 0.0828], ["Si", 0.7521, 0.2454, 0.0824], ["Si", 0.5061, 0.4949, 0.0827], ["Si", 0.7528, 0.7438, 0.0823], ["Si", 0.125, 0.3685, 0.0394], ["Si", 0.3735, 0.1258, 0.0389], ["Si", 0.1291, 0.8674, 0.0466], ["Si", 0.3732, 0.6176, 0.0433], ["Si", 0.6337, 0.3747, 0.0384], ["Si", 0.8709, 0.1119, 0.0384], ["Si", 0.6175, 0.8611, 0.0409], ["Si", 0.875, 0.613, 0.0396], ["Si", 0.9761, 0.2615, 0.9995], ["Si", 0.2616, 0.9734, 0.0027], ["Si", 0.0306, 0.7213, 0.0054], ["Si", 0.2373, 0.5147, 0.9994], ["Si", 0.5283, 0.2269, 0.9987], ["Si", 0.7166, 0.0008, 0.9978], ["Si", 0.4644, 0.76, 0.9988], ["Si", 0.7771, 0.4721, 0.9915], ["Ga", 0.0384, 0.6752, 0.7875], ["O", 0.5014, 0.2764, 0.9508], ["O", 0.8245, 0.0523, 0.8311], ["O", 0.8793, 0.7677, 0.8085], ["Ga", 0.0838, 0.6491, 0.6456], ["O", 0.7497, 0.0026, 0.5165], ["O", 0.4844, 0.0757, 0.4717], ["O", 0.4944, 0.7659, 0.6248], ["Ga", 0.7923, 0.0928, 0.6728], ["Mg", 0.446, 0.088, 0.5381], ["O", 0.7088, 0.8229, 0.8814], ["O", 0.1122, 0.6192, 0.8351], ["O", 0.236, 0.7006, 0.4641], ["O", 0.1267, 0.5164, 0.6854], ["O", 0.0957, 0.3089, 0.736], ["Ga", 0.1705, 0.9259, 0.6653], ["Ga", 0.6519, 0.8372, 0.6997], ["Ga", 0.6152, 0.2503, 0.9061], ["Ga", 0.3214, 0.1465, 0.6274], ["Ga", 0.9433, 0.1344, 0.5748], ["O", 0.26, 0.0586, 0.5296], ["Ga", 0.3431, 0.7513, 0.5071], ["Ga", 0.3478, 0.6891, 0.909], ["O", 0.2504, 0.9799, 0.7134], ["O", 0.9301, 0.9443, 0.8983], ["Mg", 0.798, 0.4919, 0.8988], ["Ga", 0.1962, 0.2005, 0.5094], ["N", 0.8755, 0.3587, 0.9745], ["Ga", 0.7269, 0.1727, 0.5137], ["O", 0.897, 0.6571, 0.8948], ["O", 0.6172, 0.072, 0.8875], ["Ga", 0.8722, 0.9036, 0.4914], ["O", 0.573, 0.2333, 0.5322], ["O", 0.8602, 0.182, 0.6279], ["Mg", 0.2133, 0.4987, 0.4834], ["Mg", 0.7919, 0.488, 0.7905], ["Ga", 0.1984, 0.63, 0.5661], ["O", 0.5269, 0.399, 0.6316], ["Mg", 0.5615, 0.8613, 0.9158], ["Ga", 0.4982, 0.5671, 0.513], ["O", 0.3965, 0.2209, 0.5821], ["O", 0.4475, 0.1294, 0.6683], ["O", 0.6585, 0.672, 0.6818], ["Ga", 0.9748, 0.3891, 0.552], ["Mg", 0.2706, 0.2877, 0.7164], ["Ga", 0.7737, 0.9888, 0.8851], ["O", 0.4114, 0.8313, 0.8814], ["O", 0.932, 0.6872, 0.6768], ["O", 0.6729, 0.2209, 0.6891], ["N", 0.2704, 0.3077, 0.4717], ["N", 0.7471, 0.7627, 0.5748], ["O", 0.7243, 0.5401, 0.9508], ["Mg", 0.098, 0.8813, 0.9247], ["O", 0.3821, 0.085, 0.8406], ["O", 0.0741, 0.2426, 0.5462], ["Ga", 0.7789, 0.2221, 0.8309], ["Ga", 0.503, 0.54, 0.7473], ["Ga", 0.8665, 0.3547, 0.6391], ["N", 0.2617, 0.9816, 0.6179], ["O", 0.6572, 0.4267, 0.7538], ["O", 0.9858, 0.7973, 0.9653], ["Mg", 0.2639, 0.5202, 0.8131], ["O", 0.3158, 0.4888, 0.9574], ["Ga", 0.3814, 0.3933, 0.9145], ["O", 0.5877, 0.4932, 0.556], ["Ga", 0.5212, 0.287, 0.6745], ["O", 0.9407, 0.5524, 0.7639], ["O", 0.3719, 0.1693, 0.7555], ["O", 0.3731, 0.5514, 0.8768], ["Ga", 0.3809, 0.8592, 0.5954], ["O", 0.0572, 0.8167, 0.7527], ["N", 0.2579, 0.7993, 0.5562], ["O", 0.4105, 0.6072, 0.703], ["O", 0.1281, 0.6152, 0.9894], ["N", 0.8633, 0.4196, 0.6939], ["Ga", 0.5466, 0.0732, 0.8326], ["O", 0.8604, 0.2978, 0.7853], ["Mg", 0.8434, 0.7989, 0.9318], ["Ga", 0.7996, 0.5788, 0.6751], ["O", 0.0292, 0.2023, 0.8766], ["Ga", 0.2471, 0.6327, 0.7109], ["O", 0.8544, 0.5138, 0.5354], ["O", 0.0215, 0.4429, 0.8948], ["O", 0.1312, 0.1371, 0.4358], ["O", 0.7244, 0.9282, 0.9525], ["O", 0.6404, 0.6186, 0.4319], ["N", 0.5092, 0.7328, 0.503], ["O", 0.255, 0.2856, 0.9049], ["Ga", 0.7373, 0.5817, 0.5724], ["Mg", 0.5046, 0.305, 0.7724], ["O", 0.626, 0.1168, 0.9863], ["O", 0.8682, 0.1509, 0.7217], ["O", 0.0329, 0.1992, 0.957], ["N", 0.9938, 0.9735, 0.5691], ["Mg", 0.0138, 0.0381, 0.8493], ["O", 0.696, 0.2336, 0.4607], ["Mg", 0.6361, 0.8501, 0.5194], ["Ga", 0.3107, 0.9332, 0.8521], ["Ga", 0.5232, 0.3393, 0.5777], ["O", 0.3136, 0.8773, 0.7942], ["Mg", 0.1657, 0.4042, 0.6345], ["O", 0.619, 0.2078, 0.8079], ["O", 0.3601, 0.8881, 0.4389], ["O", 0.515, 0.3589, 0.8789], ["Ga", 0.1665, 0.9538, 0.5644], ["O", 0.1969, 0.6064, 0.7626], ["O", 0.3271, 0.5628, 0.5272], ["Mg", 0.5286, 0.5077, 0.8452], ["O", 0.8725, 0.381, 0.4337], ["O", 0.4365, 0.4653, 0.7941], ["Ga", 0.408, 0.0464, 0.7171], ["O", 0.1905, 0.7548, 0.674], ["O", 0.0025, 0.3918, 0.6085], ["O", 0.6987, 0.9468, 0.6546], ["O", 0.773, 0.5026, 0.6223], ["N", 0.0975, 0.0782, 0.7904], ["Ga", 0.0629, 0.6124, 0.8891], ["O", 0.168, 0.979, 0.876], ["O", 0.7589, 0.7993, 0.4667], ["O", 0.2239, 0.5628, 0.6162], ["O", 0.5943, 0.9327, 0.8049], ["O", 0.2355, 0.2598, 0.6571], ["O", 0.0329, 0.5434, 0.4584], ["Ga", 0.4792, 0.8347, 0.7779], ["Mg", 0.7764, 0.9119, 0.7906], ["Ga", 0.9284, 0.2851, 0.919], ["O", 0.1968, 0.0014, 0.9588], ["O", 0.9795, 0.9927, 0.4644], ["O", 0.7902, 0.8737, 0.7305], ["O", 0.4427, 0.3669, 0.7163], ["O", 0.0934, 0.5195, 0.5338], ["Ga", 0.6342, 0.8565, 0.6072], ["O", 0.4835, 0.7209, 0.9493], ["Ga", 0.9991, 0.1856, 0.7593], ["O", 0.5, 0.4555, 0.4661], ["Ga", 0.9673, 0.6101, 0.5063], ["Ga", 0.9201, 0.8145, 0.5752], ["O", 0.1798, 0.7168, 0.9121], ["O", 0.3734, 0.8779, 0.9912], ["O", 0.551, 0.6862, 0.7737], ["Ga", 0.0147, 0.4542, 0.7246], ["O", 0.5218, 0.9435, 0.5699], ["O", 0.0052, 0.9491, 0.6742], ["Mg", 0.2601, 0.1787, 0.8063], ["Mg", 0.5052, 0.2676, 0.4722], ["Ga", 0.1327, 0.3369, 0.8684], ["O", 0.509, 0.9074, 0.7237], ["O", 0.7176, 0.5513, 0.8436], ["Mg", 0.166, 0.1348, 0.9204], ["Ga", 0.1711, 0.943, 0.7641], ["N", 0.7778, 0.2909, 0.8867], ["O", 0.2093, 0.3479, 0.8196], ["Mg", 0.5033, 0.5992, 0.6515], ["O", 0.8436, 0.2477, 0.5467], ["Ga", 0.7701, 0.3072, 0.7289], ["Ga", 0.7938, 0.7054, 0.851], ["O", 0.0336, 0.7011, 0.5944], ["O", 0.9554, 0.7727, 0.5174], ["Ga", 0.9438, 0.8323, 0.7089]]}, "definitions": "The barrier for holes is the channel's valence edge less the insulator's, and that for electrons is the insulator's conduction edge less the channel's. By our own rule, the glass's valence edge passes over one filled level for every 20 anions, which in oxides usually puts it 0.2 to 0.7 eV under the highest, and with nitrogen can put it further. Its conduction edge passes over up to as many empty levels that are spread over fewer than ten atoms.", "run_times": ["r²SCAN and HSE06 on the channel's crystal in our DFT code (8 atoms): 26 s on 16 vCPUs (Intel Xeon).", "melt, quench and vibrations of the glass with PET-MAD, 6 runs (128 atoms): 2,929 to 4,520 s each on 4 vCPUs (AMD EPYC).", "r²SCAN relaxation of the glass in our DFT code, 6 runs (128 atoms): 107 to 373 s each on 16 vCPUs (AMD EPYC, Intel Xeon).", "levels of the glass in our DFT code, once with HSE06 and twice with dielectric-dependent PBE0, 6 runs (128 atoms): 424 to 734 s each on 16 vCPUs (AMD EPYC, Intel Xeon).", "melt and quench of the insulator on the channel with PET-MAD, 10 runs (247 atoms): 825 to 1,395 s each on 16 vCPUs (AMD EPYC, Intel Xeon).", "r²SCAN relaxation of the stack in our DFT code, 10 runs (247 atoms): 130 to 752 s each on 16 vCPUs (AMD EPYC, Intel Xeon)."]}